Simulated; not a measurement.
{"formula": "V0.25Mo0.75P4", "space_group": "C2/c", "property": "random alloy", "of": {"alloy": "V1-xMoxP4", "x": 0.75}, "method": {"name": "r²SCAN on a special quasirandom cell of 80 atoms, at 0 K and without the entropy of mixing", "program": "The DFT code, and icet 4.0 for the arrangement", "known_error": "We have no test on such alloys, and in our tests on eight alloys of two metals, the mixing energy missed the measured or fitted one by 17 meV per atom on average, and by 48 in Cu–Au."}, "notes": ["In our tests two codes' mixing energies differed by up to 1.3 meV per atom, which here would be 0.03 eV in the interaction parameter.", "In our tests on metals, r²SCAN made strong magnets' moments 14% too large on average, and gave moments to many that have no magnetic order, which can also shift a mixing energy.", "Without a U, r²SCAN's gap in a compound with moments on an open d shell can be several times too narrow, or missing.", "The cell holds only 4 V atoms, so it is a rough stand-in for a random alloy.", "The distances are means over each shared site's 6 nearest atoms.", "The formation energy is relative to bcc Mo, bcc V and black P (measured enthalpies usually start from red P or else from white P, which lies higher)."], "structure": {"cell": {"a": 5.317, "b": 11.131, "c": 5.893, "beta": 111.03}, "sites": [[{"V": 0.25, "Mo": 0.75}, "4e", 0, 0.061, 0.25], ["P", "8f", 0.2213, 0.4073, 0.3182], ["P", "8f", 0.2226, 0.2761, 0.8115]], "relaxed_in": "r²SCAN", "starting_structure": "one between the relaxed VP4 and MoP4, both begun in the structure of VP4, which is a measured one from the Crystallography Open Database"}, "values": {"mixing_energy_meV_per_atom": 1.0, "interaction_parameter_eV_per_shared_site": 0.027, "formation_energy_eV_per_atom": -0.408, "net_spin_moment_μB_per_atom": null, "mean_sizes_of_spin_moments_in_atomic_spheres_μB": {"Mo": 0.07, "V": 1.24}, "density_g_per_cm3": 4.26, "volume_Å3_per_atom": 16.28, "volume_above_vegards_law_percent": -0.5, "mean_nearest_neighbour_distances_Å": {"V–P": 2.42, "Mo–P": 2.44}}, "ground_state": {"method": "r²SCAN", "program": "dft", "energy_above_hull_meV_per_atom": 1}, "notes_on_the_results": {"notes": ["The cell has no gap in r²SCAN, so HSE06 wasn't run.", "The mixing energy takes the end members on the cell's own k-points, and would be 1.0 meV per atom with them on their usual meshes. In our tests on small cells of metals, the k-points left errors of up to 4 meV per atom in the mixing energy.", "The cell's spins were started in the antiferromagnetic order that was found for VP4. No other start was tried, so a lower state may exist, and a real alloy's spins may be disordered. The mixing energy is taken from each end member's own lowest state, which for MoP4 has no moments.", "The cell's net moment of 0.02 μB per atom doesn't count as a value, since it depends on how this one arrangement shares the atoms between the two directions of spin.", "The structure is the supercell's average, in VP4's symmetry, and the atoms lie up to 0.08 Å from its sites. A learned potential took the relaxation's first steps, and DFT finished it."]}, "run_times": {"this_property": ["The learned potential PET-OMat, first guess at the structure, which DFT may not use (10 atoms): 7 s on 4 vCPUs (Intel Xeon).", "r²SCAN single point, 4 runs (10 atoms): from 7 s (80 k-points, spin-polarised) to 95 s (600 k-points, spin-polarised) on 4 vCPUs (AMD EPYC), summing to 2.0 min.", "r²SCAN single point, 20 runs (spin-polarised): from 8 s (10 atoms, 336 k-points, light settings) to 16 s (20 atoms, 160 k-points, light settings) on 16 vCPUs (AMD EPYC), summing to 3.9 min.", "r²SCAN relaxation (10 atoms, 240 k-points, spin-polarised, 6 steps): 75 s on 4 vCPUs (AMD EPYC).", "r²SCAN relaxation, 3 runs (spin-polarised, 7 steps): from 16 s (20 atoms, 126 k-points) to 27 s (20 atoms, 140 k-points) on 16 vCPUs (AMD EPYC), summing to 64 s.", "r²SCAN single point, 3 runs (10 atoms): from 8 s (48 k-points, spin-polarised) to 26 s (288 k-points, light settings) on 4 vCPUs, summing to 46 s.", "r²SCAN single point, 5 runs: from 4 s (10 atoms, 600 k-points) to 11 min (80 atoms, 80 k-points, spin-polarised) on 16 vCPUs, summing to 12 min.", "r²SCAN relaxation, 4 runs: from 8 s (10 atoms, 108 k-points, 7 steps) to 6.9 min (80 atoms, 36 k-points, spin-polarised, 6 steps) on 16 vCPUs, summing to 7.6 min.", "r²SCAN single point with band energies, 3 runs (20 atoms, 120 k-points, spin-polarised): from 12 s (bands at 29 k-points) to 27 s (bands at 146 k-points) on 16 vCPUs (AMD EPYC), summing to 52 s.", "The learned potential PET-MAD, first guess at the structure, which DFT may not use (10 atoms): 10 s on 4 vCPUs (AMD EPYC).", "r²SCAN single point with band energies, 2 runs (10 atoms, 288 k-points): 12 s (bands at 1,373 k-points) and 13 s (bands at 398 k-points) on 16 vCPUs.", "r²SCAN single point with band energies, 2 runs (10 atoms, 288 k-points): 8 s (bands at 17 k-points) and 9 s (bands at 30 k-points) on 4 vCPUs (AMD EPYC).", "The learned potential PET-OMat, relaxations of the shaken end members, with the choice of their supercell (80 atoms): 32 s on 4 vCPUs (AMD EPYC).", "icet and the learned potential PET-OMat, search for a special quasirandom structure, and its relaxation to start DFT from (80 atoms): 25 s on 4 vCPUs (AMD EPYC).", "Together these used 7.3 vCPU-hours.", "Its runs, timed or not, include those on its pure end members."]}}